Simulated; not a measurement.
{"material": "amorphous Hf₅₉Ti₂₃Zr₁₀Al₈ oxide", "family": "amorphous high-κ oxides", "design": {"base": "Hf", "second": "Al", "second_percent": 8, "third": "Zr", "third_percent": 10, "fourth": "Ti", "fourth_percent": 23, "nitrogen": 0}, "nominal_atomic_percent": {"Al": 2.7, "Hf": 19.93, "O": 66.22, "Ti": 7.77, "Zr": 3.38}, "method": "One cell of this glass, which learned potentials quenched from the melt and DFT then relaxed. One cell's values scatter about the glass's. Springs kept the hot anions from pairing. So fast a quench leaves more disorder than a real glass has, and the composition may really crystallise or unmix. VASP then calculated the cells in r²SCAN+rVV10 at one k-point, without spin. A cell counts as relaxed if no force is over 0.15 eV/Å. A learned potential proposes how the ions follow a strain or a field, and directions in which it slides are pinned. That can leave one cell's modulus a fifth too high. The moduli are Voigt's averages, an upper bound. Neighbours are counted within 1.32 times the cation's usual distance to its three nearest anions, and their means are over the cations. The mean bond length averages each kind of bond's median. The formation energy is from the elements' crystals and molecules, whose runs had their own cutoff and k-meshes, with no correction. The electrons' responses are plain r²SCAN's. The spectrum is of independent electrons on a finer mesh, with the empty bands raised by HSE06's shift. Tauc's line is fitted where α is 30,000 to 200,000 per cm, and no gap is given where it ends well below the cells' lowest transitions. The index is at 633 nm, from ε∞ in a finite field, with that spectrum's dispersion.", "check_against_measurements": {"summary": "Against measurements on dense films and bulk glasses of oxides and oxynitrides, this method's mean error, and its root-mean-square error in a change, were: density 1% low and 5% (45 cases); Young's modulus 18% low and 21% (29 cases); index 1% high and 3% (34 cases); dielectric constant κ 3% low and 37% (76 cases); Tauc gap 13% low and 23% (31 cases, and 1 with no value). Over amorphous materials of all sorts, they were 1% high and 2% for 50 bond lengths, and 1% high and 13% for 53 coordination numbers. No formation energy or thermal conductivity was compared.", "properties": {"density": {"bar": "met", "least_change_taken_as_resolved": "12%"}, "Young's modulus": {"bar": "missed, with an error in a change of 21% (23% among films), against a bar of 11% and 64% for predicting no change", "least_change_taken_as_resolved": "26%"}, "refractive index": {"bar": "missed, with an error in a change of 4.1% among films, against a bar of 3.5% and 19% for predicting no change", "least_change_taken_as_resolved": "7%"}, "dielectric constant κ": {"bar": "missed, with an error in a change of 37% (45% among films), against a bar of 15% and 90% for predicting no change", "least_change_taken_as_resolved": "57%"}, "Tauc gap": {"bar": "missed, with an error in a change of 23%, against a bar of 9% and 39% for predicting no change", "least_change_taken_as_resolved": "26%"}, "mean bond length": {"bar": "missed, with an error in a change of 2.7% among films, against a bar of 2% and 22% for predicting no change", "least_change_taken_as_resolved": "4%"}, "mean coordination number": {"bar": "missed, with an error in a change of 13% (15% among films), against a bar of 10% and 69% for predicting no change", "least_change_taken_as_resolved": "17%"}}}, "atoms_in_the_cell": {"Al": 2, "Hf": 20, "O": 65, "Ti": 8, "Zr": 3}, "density_g_per_cm3": 7.966, "youngs_modulus_gpa": 145.445, "mean_coordination": 6.576, "mean_bond_length_angstrom": 2.077, "formation_energy_ev_per_atom": -3.601, "static_dielectric_constant": 24.267, "refractive_index": 2.213, "tauc_gap_ev": 4.267, "bulk_modulus_gpa": 158.569, "shear_modulus_gpa": 53.983, "electronic_dielectric_constant": 4.716, "hse06_gap_between_levels_at_gamma_ev": 3.932, "failures": [], "structure_from_the_learned_potential": {"cubic_cell_side_angstrom": 10.389, "positions_angstrom": {"Al": [[5.788, 5.197, 4.701], [8.487, 6.056, 0.991]], "Hf": [[1.436, 7.873, 8.037], [0.859, 8.611, 5.091], [8.221, 0.121, 5.496], [1.433, 1.16, 2.67], [7.871, 7.952, 3.359], [0.618, 4.655, 8.266], [3.225, 3.926, 3.16], [9.539, 9.412, 0.677], [5.023, 2.712, 6.541], [9.273, 3.058, 3.392], [0.931, 3.953, 1.012], [6.165, 7.727, 9.702], [8.212, 3.119, 6.604], [8.396, 2.68, 0.176], [4.036, 0.102, 4.303], [3.436, 2.422, 9.899], [2.857, 5.481, 6.129], [8.939, 6.163, 5.907], [1.459, 1.743, 5.823], [0.674, 5.848, 3.471]], "O": [[1.176, 10.018, 6.927], [4.435, 9.473, 6.141], [4.185, 4.024, 5.042], [1.894, 10.255, 4.501], [1.778, 1.354, 8.77], [7.96, 6.654, 9.72], [4.714, 6.347, 5.687], [4.701, 3.957, 10.227], [10.0, 1.815, 6.929], [2.434, 2.543, 1.394], [6.738, 1.238, 0.092], [7.43, 4.458, 0.697], [2.374, 6.005, 8.184], [7.143, 6.671, 2.029], [10.198, 2.251, 1.582], [7.874, 9.09, 9.713], [3.822, 0.473, 10.237], [3.118, 7.835, 1.231], [7.776, 2.671, 8.604], [6.827, 1.369, 6.731], [1.557, 7.73, 3.409], [3.153, 0.023, 2.345], [4.318, 8.452, 3.737], [7.779, 2.192, 2.166], [5.706, 9.422, 8.321], [5.148, 6.212, 0.235], [1.659, 3.68, 6.648], [5.59, 0.533, 2.805], [7.996, 9.662, 2.072], [2.155, 5.359, 1.785], [1.0, 10.071, 1.188], [9.042, 4.325, 4.935], [8.632, 9.99, 7.409], [9.508, 7.585, 1.34], [0.033, 9.072, 9.157], [6.903, 9.157, 4.899], [0.047, 6.558, 8.877], [7.055, 6.599, 4.867], [4.921, 3.173, 2.19], [3.362, 1.319, 6.37], [2.788, 8.891, 9.094], [2.765, 2.065, 4.002], [2.097, 4.0, 9.638], [4.745, 5.644, 2.924], [5.318, 1.725, 4.769], [9.669, 4.991, 1.98], [7.578, 7.364, 7.282], [9.461, 7.007, 4.072], [6.742, 4.198, 3.48], [2.334, 7.659, 6.252], [9.962, 3.877, 9.847], [0.671, 5.842, 5.568], [4.179, 4.333, 7.634], [0.996, 3.784, 3.303], [9.3, 0.896, 9.75], [2.65, 5.689, 4.128], [5.01, 6.874, 8.236], [0.114, 1.634, 4.221], [6.526, 4.106, 6.153], [5.492, 8.936, 0.765], [4.782, 1.745, 8.379], [8.005, 1.996, 4.681], [9.511, 9.492, 4.421], [9.159, 4.755, 7.396], [10.016, 7.816, 6.764]], "Ti": [[3.419, 7.181, 2.914], [5.762, 4.865, 1.437], [0.185, 0.56, 8.319], [6.396, 10.339, 1.359], [4.087, 5.423, 9.084], [6.278, 2.423, 3.313], [2.851, 9.534, 0.763], [8.911, 7.847, 8.498]], "Zr": [[3.776, 10.325, 7.964], [7.192, 0.569, 8.587], [5.752, 7.894, 6.299]]}}, "structure_relaxed_by_dft": {"cubic_cell_side_angstrom": 10.351, "positions_angstrom": {"Al": [[5.771, 5.175, 4.679], [8.453, 6.027, 0.989]], "Hf": [[1.43, 7.838, 8.016], [0.851, 8.57, 5.071], [8.195, 0.133, 5.465], [1.412, 1.15, 2.658], [7.848, 7.934, 3.343], [0.618, 4.63, 8.228], [3.215, 3.893, 3.157], [9.495, 9.382, 0.67], [5.007, 2.697, 6.525], [9.233, 3.058, 3.372], [0.94, 3.943, 1.004], [6.135, 7.696, 9.642], [8.189, 3.111, 6.582], [8.37, 2.663, 0.174], [4.018, 0.109, 4.29], [3.434, 2.411, 9.876], [2.845, 5.469, 6.106], [8.899, 6.141, 5.882], [1.454, 1.737, 5.799], [0.673, 5.828, 3.454]], "O": [[1.178, 9.977, 6.909], [4.402, 9.45, 6.117], [4.172, 3.999, 5.022], [1.886, 10.219, 4.499], [1.775, 1.352, 8.743], [7.92, 6.615, 9.689], [4.696, 6.313, 5.659], [4.707, 3.94, 10.198], [9.965, 1.834, 6.912], [2.432, 2.53, 1.393], [6.7, 1.239, 0.082], [7.414, 4.437, 0.693], [2.356, 5.978, 8.151], [7.108, 6.634, 2.027], [10.16, 2.244, 1.571], [7.839, 9.05, 9.665], [3.814, 0.469, 10.213], [3.115, 7.789, 1.224], [7.748, 2.656, 8.568], [6.802, 1.371, 6.693], [1.558, 7.704, 3.393], [3.132, 0.015, 2.344], [4.324, 8.413, 3.729], [7.753, 2.17, 2.152], [5.676, 9.379, 8.279], [5.127, 6.195, 0.231], [1.661, 3.667, 6.621], [5.554, 0.53, 2.791], [7.951, 9.626, 2.049], [2.136, 5.361, 1.781], [0.986, 10.036, 1.182], [9.021, 4.319, 4.914], [8.625, 9.975, 7.37], [9.469, 7.554, 1.35], [0.02, 9.029, 9.121], [6.876, 9.136, 4.864], [0.049, 6.526, 8.859], [7.029, 6.58, 4.842], [4.905, 3.151, 2.177], [3.354, 1.328, 6.351], [2.77, 8.863, 9.08], [2.755, 2.047, 3.992], [2.116, 4.003, 9.608], [4.731, 5.622, 2.921], [5.303, 1.712, 4.749], [9.631, 4.966, 1.976], [7.531, 7.359, 7.263], [9.44, 6.996, 4.069], [6.729, 4.185, 3.447], [2.331, 7.635, 6.228], [9.931, 3.851, 9.803], [0.674, 5.827, 5.556], [4.164, 4.305, 7.612], [1.003, 3.758, 3.28], [9.262, 0.88, 9.724], [2.64, 5.663, 4.111], [4.963, 6.847, 8.193], [0.103, 1.631, 4.215], [6.504, 4.104, 6.124], [5.457, 8.892, 0.749], [4.781, 1.731, 8.358], [7.972, 2.003, 4.657], [9.472, 9.462, 4.377], [9.123, 4.748, 7.371], [9.978, 7.783, 6.744]], "Ti": [[3.415, 7.146, 2.903], [5.752, 4.855, 1.437], [0.173, 0.556, 8.286], [6.352, 10.301, 1.341], [4.066, 5.393, 9.06], [6.256, 2.402, 3.3], [2.84, 9.49, 0.765], [8.88, 7.8, 8.467]], "Zr": [[3.749, 10.289, 7.943], [7.153, 0.564, 8.548], [5.715, 7.874, 6.261]]}}, "run_times": ["melt and quench on the learned potential PET-MAD-S 1.6 (with VASP's single points, to correct its pressure), 6 runs (98 to 103 atoms): 6,968 to 8,003 s each on 4 vCPUs (AMD EPYC).", "r²SCAN+rVV10 relaxation in VASP, 6 runs (98 to 103 atoms): 439 to 1,124 s each on 16 vCPUs (AMD EPYC, Intel Xeon).", "r²SCAN response to a field in VASP, 4 runs (98 to 101 atoms): 966 to 1,904 s each on 16 vCPUs (AMD EPYC, Intel Xeon).", "r²SCAN+rVV10 force constants in VASP, 4 runs (98 to 101 atoms): 666 to 792 s each on 16 vCPUs (AMD EPYC, Intel Xeon).", "r²SCAN+rVV10 elastic constants in VASP, 6 runs (98 to 103 atoms): 1,108 to 2,405 s each on 16 vCPUs (AMD EPYC, Intel Xeon).", "HSE06 levels in VASP, 4 runs (98 to 101 atoms): 200 to 380 s each on 16 vCPUs (AMD EPYC, Intel Xeon).", "r²SCAN optical spectrum in VASP, 4 runs (98 to 101 atoms): 517 to 1,317 s each on 16 vCPUs (AMD EPYC, Intel Xeon)."]}